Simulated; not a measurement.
{"formula": "Ba2AgAu4Ga3", "space_group": "P-4m2", "property": "plasma frequency and Fermi velocity", "method": {"name": "r²SCAN", "program": "The DFT code and BoltzTraP2 26.3.1", "known_error": "In our tests on 28 metals, its plasma frequencies missed the measured ones by 13% in the median and were mostly too high, most of all in the magnets Fe and FeSn, at 1.7 and 2.6 times the measured."}, "notes": ["BoltzTraP2 interpolated the bands from 594 irreducible k-points. The sums over the Fermi surface are at 300 K, without spin–orbit coupling. The plasma frequency is Drude's, unscreened. All electrons are taken to have one mean free path λ, which isn't calculated. Correlations that make electrons heavier are left out."], "values": {"plasma_frequency_eV": 4.25, "rms_fermi_velocity_1e5_m_per_s": 5.77, "resistivity_times_mean_free_path_1e-16_ohm_m2": 16.8, "lowest_plasma_frequency_eV": 3.53, "highest_plasma_frequency_eV": 4.57, "resistivity_times_mean_free_path_along_best_axis_1e-16_ohm_m2": 14.0, "resistivity_times_mean_free_path_along_worst_axis_1e-16_ohm_m2": 27.7}, "structure": {"cell": {"a": 4.701, "c": 10.544}, "sites": [["Ba", "2g", 0, 0.5, 0.2493], ["Ag", "1a", 0, 0, 0], ["Au", "1c", 0.5, 0.5, 0.5], ["Au", "1d", 0, 0, 0.5], ["Au", "2g", 0, 0.5, 0.8621], ["Ga", "1b", 0.5, 0.5, 0], ["Ga", "2g", 0, 0.5, 0.6132]], "relaxed_in": "r²SCAN", "starting_structure": "a calculated one from the Alexandria database"}, "ground_state": {"method": "r²SCAN", "program": "dft", "energy_above_hull_meV_per_atom": 21, "magnetic_order": "none"}, "notes_on_the_results": {"notes": ["The plasma frequency is 4.57 eV in the ab plane and 3.53 along c, with a root mean square of 4.25. On their own k-mesh, these sums have 0.48 states per eV and atom at the Fermi level.", "The resistivity times λ is 14.0 × 10⁻¹⁶ Ω m² in the ab plane and 27.7 along c, with a harmonic mean of 16.8."]}, "run_times": {"this_property": ["r²SCAN single point with band energies (10 atoms, 196 k-points, bands at 40 k-points): 27 s on 4 vCPUs (AMD EPYC).", "r²SCAN single point with band energies, 6 runs (10 atoms, 196 k-points): from 19 s (bands at 105 k-points) to 51 s (bands at 320 k-points) on 16 vCPUs (AMD EPYC), summing to 3.4 min.", "BoltzTraP2, band interpolation and Boltzmann transport, 4 runs (10 atoms, 7 bands): from 4 s (40 irreducible k-points) to 8 s (594 irreducible k-points) on 4 vCPUs (AMD EPYC), summing to 21 s.", "Together these used 57 vCPU-minutes."]}}